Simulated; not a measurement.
{"formula": "K2Pu2ZrSe6", "space_group": "C2/m", "property": "Bader charges", "method": {"name": "r²SCAN+rVV10, with Bader's analysis of the density", "program": "our DFT code", "known_error": "In our tests on over 100 crystals, our DFT code's and VASP's mean charges of an element differed by 0.01 e in the median, and by about 0.3 e at most, in perchlorates, where our DFT code's match a calculation with all the electrons."}, "notes": ["A Bader charge is not an oxidation state: in a salt it's usually smaller, and in an alloy it also counts how the atoms share the space.", "Our own script averages the atoms' charges, and gives any maximum of the density on a bond between two like atoms of a non-metal or metalloid to those atoms.", "The values leave out spin–orbit coupling.", "The remaining notes are on the crystal's structure and ground state.", "A partly filled 5f shell has several states in r²SCAN, and a calculation can end in one that is up to 0.1 eV per atom above the lowest, with another gap and another ranking of the magnetic orders.", "r²SCAN puts the filled 5f levels of plutonium too high and the empty ones too low, so the real gap may be much wider than r²SCAN's.", "r²SCAN+rVV10 can choose the wrong magnetic order, or give one to a crystal that really has none."], "caution": "The crystal's structure or ground state is in some doubt; see the notes after the results.", "values": {"mean_charges_e": {"K": 0.81, "Pu": 1.73, "Zr": 2.07, "Se": -1.19}, "mean_basin_volumes_Å3": {"K": 22.1, "Pu": 21.5, "Zr": 13.7, "Se": 38.3}}, "structure": {"cell": {"a": 7.231, "b": 12.281, "c": 8.008, "beta": 107.86}, "sites": [["K", "4g", 0, 0.1714, 0], ["Pu", "4h", 0, 0.3333, 0.5], ["Zr", "2c", 0, 0, 0.5], ["Se", "4i", 0.2415, 0, 0.298], ["Se", "8j", 0.2274, 0.1563, 0.7039]], "relaxed_in": "r²SCAN+rVV10", "starting_structure": "a calculated one from the Alexandria database"}, "ground_state": {"method": "r²SCAN+rVV10", "program": "our DFT code", "energy_above_hull_meV_per_atom": 16, "magnetic_order": "ferromagnetic", "kind_of_order_is_decided_in_this_method": false}, "notes_on_the_results": {"notes": ["The basins leave out 2% of the cell, where the density is under 0.001 electrons per bohr³.", "The remaining notes are on the crystal's structure and ground state.", "The ground state's moments on plutonium are the spins alone, without the orbital moments that spin–orbit coupling brings. The real moments on plutonium, and their order, may be quite different, or they may vanish.", "The magnetic order is undecided, since the lowest states are too close to rank with confidence."]}, "run_times": {"this_property": ["Our DFT code, r²SCAN+rVV10 single point with Bader charges (11 atoms, 192 k-points, spin-polarised): 2.5 min on 16 vCPUs (Intel Xeon)."]}}